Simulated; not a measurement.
{"formula": "Rb2CaIrO6", "space_group": "Fm-3m", "property": "relaxed structure and formation energy", "method": {"name": "r²SCAN", "program": "The DFT code, and the DFT code for spin–orbit coupling, in r²SCAN's locally collinear form", "known_error": "On oxides and halides in our tests, it missed measured formation enthalpies by 0.07 eV per atom and volumes by 1% on average. Its competing phases and elements may have used any of our builds. Put on one zero, their energies agreed within 0.13 meV per atom in nine of ten, but about one magnetic run in fifty ended in another state."}, "notes": ["A learned potential took the relaxation's first steps, and DFT finished it. No distortion of lower symmetry was looked for, except any that an order of spins or orbitals brings, so the crystal may be unstable against one.", "The values with spin–orbit coupling rest on a further run, with no atom moved and the spins started along c. All the others leave it out.", "The hull is built from a list of measured and predicted phases of these elements, in the same method. Most of those were relaxed by a learned potential and then loosely by DFT, which in a few left the potential's cell as it was.", "In our tests the cohesive energies of 22 transition metals missed by 0.4 eV per atom on average, and a compound carries its elements' errors in proportion.", "The states at the Fermi level are averaged over about 0.1 eV.", "The formation energy is relative to bcc Rb, fcc Ca, fcc Ir and O₂ molecules.", "Our list of phases has no other structure of this formula, so none was compared.", "Without a U, r²SCAN can turn an insulating oxide or halide with moments into a metal.", "The magnetic orders were compared without spin–orbit coupling, which is strong on Ir, and can change which is lowest.", "r²SCAN can give a metal moments that are too large, or that the real one lacks, and can choose the wrong order."], "caution": "Some of these results are doubtful; see the notes after them.", "structure": {"cell": {"a": 8.395}, "sites": [["Rb", "8c", 0.25, 0.25, 0.25], ["Ca", "4a", 0, 0, 0], ["Ir", "4b", 0.5, 0.5, 0.5], ["O", "24e", 0.2775, 0, 0]], "relaxed_in": "r²SCAN", "before_relaxation": {"source": "a calculated one from the Alexandria database", "space_group": "Fm-3m", "cell": {"a": 8.506}, "sites": [["Rb", "8c", 0.25, 0.25, 0.25], ["Ca", "4a", 0, 0, 0], ["Ir", "4b", 0.5, 0.5, 0.5], ["O", "24e", 0.2769, 0, 0]]}}, "values": {"formation_energy_eV_per_atom": -1.554, "energy_above_hull_meV_per_atom": 16, "cohesive_energy_eV_per_atom": 4.33, "band_gap_eV": 0.0, "states_at_fermi_level_per_eV_per_atom": 0.46, "unenhanced_sommerfeld_coefficient_mJ_per_K2_per_mol_of_atoms": 1.07, "density_g_per_cm3": 5.6, "volume_Å3_per_atom": 14.79, "magnetic_order": "ferromagnetic", "kind_of_order_is_decided_in_this_method": false, "net_moment_μB_per_formula_unit": 0.86, "formation_energy_with_spin_orbit_eV_per_atom": -1.563, "band_gap_with_spin_orbit_eV": 0.0, "states_at_fermi_level_with_spin_orbit_per_eV_per_atom": 0.5, "dimensions_of_bonding": 3, "is_polar": false, "nearest_neighbours_Å": {"Ir–O": 1.87, "Ca–O": 2.33, "Rb–O": 2.98}, "neighbours": {"Rb": "12 O at 2.98 Å [RbO₁₂ cuboctahedron]", "Ca": "6 O at 2.33 Å [CaO₆ octahedron]", "Ir": "6 O at 1.87 Å [IrO₆ octahedron]", "O": "1 Ir at 1.87 Å, 1 Ca at 2.33 Å and 4 Rb at 2.98 Å"}, "shortest_distances_of_other_pairs_Å": {"Rb–Ca": 3.64, "Rb–Ir": 3.64}, "lowest_mixture_of_other_formulas": [{"formula": "Rb3IrO5", "space_group": "P3_121", "share_of_atoms": 0.6, "formation_energy_eV_per_atom": -1.299, "structure_is_by_analogy": true}, {"formula": "Ca3IrO6", "space_group": "R-3", "share_of_atoms": 0.333, "formation_energy_eV_per_atom": -2.364, "structure_is_from": "OQMD"}, {"formula": "O2", "space_group": "C2/m", "share_of_atoms": 0.067, "formation_energy_eV_per_atom": -0.028, "structure_is_from": "the Materials Project"}], "energy_above_that_mixture_meV_per_atom": 16}, "notes_on_the_results": {"notes": ["Through its 6 O, Ca shares corners with 6 Ir. Through its 6 O, Ir shares corners with 6 Ca. That count leaves out Rb.", "The relaxed crystal is itself among the listed phases, one from Alexandria.", "The magnetic order is undecided, since the lowest states are too close to rank with confidence.", "With spin–orbit coupling, Ir's spin density can point many ways within each atom, and r²SCAN has no unique form for that. The run with it takes the locally collinear form, which follows the spin's direction at each point. The gap and Ir's spin can depend strongly on that choice, and on the code. The projected form, which is the DFT code's default and takes only the spin along one axis, tends to give narrower gaps, and the multicollinear form wider ones. None is known to be the most accurate. We haven't tested this form's energies or densities of states against another code."]}, "run_times": {"relaxation_and_ground_state": ["The learned potential PET-MAD, first guess at the structure, which DFT may not use (10 atoms): 12 s on 4 vCPUs (AMD EPYC).", "r²SCAN single point, 12 runs: from 8 s (10 atoms, 6×6×6 k-mesh, light settings) to 36 s (20 atoms, 108 k-points, spin-polarised, light settings) on 4 vCPUs (Intel Xeon), summing to 3.3 min.", "r²SCAN single point, 2 runs (20 atoms, spin-polarised): 4 s (108 k-points, light settings) and 11 s (432 k-points) on 16 vCPUs (AMD EPYC).", "r²SCAN relaxation, 2 runs (10 atoms, 7×7×7 k-mesh, spin-polarised): 8 s (4 steps) and 11 s (6 steps) on 16 vCPUs (Intel Xeon).", "r²SCAN single point with band energies (10 atoms, 9×9×9 k-mesh, bands at 68 k-points, spin-polarised): 6 s on 16 vCPUs (AMD EPYC).", "r²SCAN single point with band energies, 2 runs (10 atoms, 9×9×9 k-mesh, spin-polarised): 18 s (bands at 12 k-points) and 33 s (bands at 11 k-points) on 4 vCPUs (Intel Xeon).", "r²SCAN single point (10 atoms, 5×5×5 k-mesh, with the density of states on a finer mesh, spin-polarised): 44 s on 4 vCPUs (Intel Xeon).", "r²SCAN+SOC single point (10 atoms, 5×5×5 k-mesh, with the density of states on a finer mesh): 2.4 min on 4 vCPUs (Intel Xeon).", "Together these used 41 vCPU-minutes."]}}